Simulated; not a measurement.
{"formula": "Fr3Mn2I8", "space_group": "R-3m", "property": "magnetic ground state among collinear orders", "method": {"name": "r²SCAN+U+rVV10 (U = 1.7 eV on Mn)", "program": "dft", "known_error": "On oxides and halides with a U in our tests, it told rightly whether a magnet has a net moment or is an antiferromagnet in 158 of 184, missed measured ordered moments by 0.3 μB on average, and gave an order to 10 of 11 that really have none."}, "notes": ["The moments are spins alone, and a site's is that within a sphere whose radius is about 0.4 of its atom's shortest bond.", "A label such as I2 counts that element's sites, in the structure's order.", "The values with spin–orbit coupling rest on a further run, with no atom moved and the spins started along c. All the others leave it out.", "The polarisation is averaged over about 0.1 eV.", "Nearly all the compounds of Fr from which the hull is built are copies of like elements' compounds, so a missing competing phase is likelier than usual."], "caution": "Some of these results are doubtful; see the notes after them.", "values": {"magnetic_order": "ferromagnetic", "kind_of_order_is_decided_in_this_method": false, "net_moment_μB_per_formula_unit": 9.0, "magnetisation_T": 0.17, "site_moments_μB": {"Mn": 4.39, "I2": -0.05}, "spin_polarisation_at_fermi_level_percent": 100, "whole_band_gap_of_the_insulating_spin_eV": 3.89, "with_spin_orbit": {"sizes_of_spin_moments_μB": {"Mn": 4.39}, "net_spin_moment_μB_per_formula_unit": 9.03}, "without_it_on_the_same_k_points": {"sizes_of_spin_moments_μB": {"Mn": 4.39}, "net_spin_moment_μB_per_formula_unit": 9.0}, "list_of_orders": [{"order": "parallel spins", "energy_meV_per_magnetic_atom": 0}, {"order": "spins opposed in none of the Mn–Mn pairs at 6.30 Å and all at 6.53 Å", "energy_meV_per_magnetic_atom": 0.1}, {"order": "spins opposed in all of the Mn–Mn pairs at 6.30 Å and none at 6.53 Å", "energy_meV_per_magnetic_atom": 0.1}, {"order": "spins opposed in all of the Mn–Mn pairs at 6.30 Å and all at 6.53 Å", "energy_meV_per_magnetic_atom": 0.1}]}, "structure": {"cell": {"a": 8.065, "c": 32.616}, "sites": [["Fr", "3a", 0, 0, 0], ["Fr", "6c", 0, 0, 0.2067], ["Mn", "6c", 0, 0, 0.4035], ["I", "6c", 0, 0, 0.3222], ["I", "18h", 0.1597, 0.8403, 0.1045]], "relaxed_in": "r²SCAN+U+rVV10 (U = 1.7 eV on Mn)", "starting_structure": "a guess, made by putting other elements into another crystal's structure, with its cell estimated from like compounds, by learned potentials and a fit to DFT's volumes"}, "ground_state": {"method": "r²SCAN+U+rVV10", "program": "dft", "energy_above_hull_meV_per_atom": 78}, "notes_on_the_results": {"notes": ["By their coarse meshes of k-points, the list's energies can be several meV off.", "The magnetic order is undecided, since the lowest states are too close to rank with confidence. One of them has opposed spins and no net moment, and the values are for another.", "This is the lowest state found from 11 collinear starts. The list's distances and energies, per Mn, are from rougher runs with fewer k-points, on the structure relaxed from parallel spins. The list leaves out further states, from +51 up.", "The Mn ions lie on a symmetry axis and, by a rough count from the net moment, may have their d level partly filled. Uniform strains that split it led to no clearly lower state, but no run started from a Jahn–Teller distortion that alternates from ion to ion. So r²SCAN+U+rVV10 could have missed a gap that needs such a distortion, or an order of the orbitals or charges.", "The electrons with a U may settle in several states, and this is the lowest that a search found in this cell.", "It is a half-metal, with its gap in the minority spin.", "The crystal comes out as a metal with its U, which suits insulators: a U favours moments, and an order of charges or orbitals that would open a gap can be missed.", "Spin–orbit coupling takes the ground state's density of states at the Fermi level from 0.54 to 0.41 per eV per atom."]}}